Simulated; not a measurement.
{"formula": "MnHfSb2O8", "space_group": "Cmmm", "property": "magnetic ground state among collinear orders", "method": {"name": "r²SCAN+U (U = 1.7 eV on Mn)", "program": "dft", "known_error": "On oxides and halides with a U in our tests, it told rightly whether a magnet has a net moment or is an antiferromagnet in 158 of 184, missed measured ordered moments by 0.3 μB on average, and gave an order to 10 of 11 that really have none. Its competing phases and elements may have used one too. Put on one zero, their energies agreed within 0.13 meV per atom in nine of ten, but about one magnetic run in fifty ended in another state."}, "notes": ["The moments are spins alone, and a site's is that within a sphere whose radius is about 0.4 of its atom's shortest bond.", "The values with spin–orbit coupling rest on a further run, with no atom moved and the spins started along c. All the others leave it out.", "In our tests on oxides of divalent Mn or Ni, the gap in r²SCAN with a U was mostly too narrow, by up to 1.8 eV."], "caution": "Some of these results are doubtful; see the notes after them.", "structure": {"cell": {"a": 6.668, "b": 6.902, "c": 6.286}, "sites": [["Mn", "2a", 0, 0, 0], ["Hf", "2d", 0, 0, 0.5], ["Sb", "4l", 0, 0.5, 0.2463], ["O", "4i", 0, 0.3145, 0], ["O", "4j", 0, 0.3108, 0.5], ["O", "8o", 0.2084, 0, 0.261]], "relaxed_in": "r²SCAN+U (U = 1.7 eV on Mn)", "starting_structure": "a calculated one from the Alexandria database"}, "values": {"magnetic_order": "antiferromagnetic", "kind_of_order_is_decided_in_this_method": true, "net_moment_μB_per_formula_unit": 0.0, "site_moments_μB": {"Mn": [4.22, -4.22]}, "with_spin_orbit": {"sizes_of_spin_moments_μB": {"Mn": 4.22}}, "without_it_on_the_same_k_points": {"sizes_of_spin_moments_μB": {"Mn": 4.22}}, "list_of_orders": [{"order": "the ground state's order (spins opposed in half of the Mn–Mn pairs at 4.80 Å and all at 6.29 Å)", "energy_meV_per_magnetic_atom": -7.5}, {"order": "spins opposed in half of the Mn–Mn pairs at 4.80 Å and none at 6.29 Å", "energy_meV_per_magnetic_atom": -6.4}, {"order": "spins opposed in all of the Mn–Mn pairs at 4.80 Å and all at 6.29 Å", "energy_meV_per_magnetic_atom": -4.8}, {"order": "spins opposed in all of the Mn–Mn pairs at 4.80 Å and none at 6.29 Å", "energy_meV_per_magnetic_atom": -3.4}, {"order": "parallel spins", "energy_meV_per_magnetic_atom": 0}]}, "ground_state": {"method": "r²SCAN+U", "program": "dft", "energy_above_hull_meV_per_atom": 29}, "notes_on_the_results": {"notes": ["By their coarse meshes of k-points, the list's energies can be several meV off.", "Spins are opposed in half of the Mn–Mn pairs at 4.80 Å and in all at 6.29 Å. The spins form alternating (111) layers, 3.8 Å apart.", "This is the lowest state found from six collinear starts. The list's distances and energies, per Mn, are from rougher runs with fewer k-points, on the structure relaxed from parallel spins. With the full k-points, and relaxed only where that promised a gain, this state lies 7.5 meV per Mn below parallel spins. Relaxing this order promised next to no gain, so its structure is the one to which the parallel start relaxed. The list leaves out further states, from −1.2 up."]}}